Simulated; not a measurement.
{"material": "amorphous MgSrO₂ on GaN", "family": "amorphous insulators on GaN and silicon carbide", "design": {"channel": "GaN", "host": "Sr", "guest": "Mg", "share": 0.5, "nitrogen": 0}, "what": "one cell of amorphous MgSrO₂", "formula": "Mg29Sr29O58", "method": "Quenched from the melt with the learned potential PET-MAD, which also gave the vibrations, and relaxed with its cell in r²SCAN (our DFT code). The gap with vibrations is from one snapshot, so its difference from the gap at rest is noisy. A gap is at Γ. It passes over one filled level for every 20 anions, and up to as many empty ones that are spread over fewer than ten atoms. The optical permittivity is from r²SCAN in VASP.", "check_against_measurements": {"summary": "Barriers for holes were compared with 18 photoemission values from three groups, mostly of simple oxides on GaN. A change of insulator within one group's values was 0.63 eV off, against 1.03 eV for predicting no change, but among the metal oxides alone it was hardly better than predicting no change. Barriers for electrons failed the same check (1.6 eV off, no better than no change), and oxynitrides, the interface's own dipole and the other properties are unchecked.", "properties": {"barrier for holes": {"bar": "missed, with an error in a change of 0.63 eV, where 0.5 was allowed and predicting no change gives 1.03", "least_change_taken_as_resolved": "0.65 eV"}}, "failed": {"barrier for electrons": "an error in a change of 1.63 eV, against a bar of 0.50 and 1.60 for predicting no change"}}, "known_limit": "Against 12 measured cases on GaN and SiC, ten of this method's conduction edges were within about 0.8 eV, as often high as low. MgO's was about 3 eV too low, and that of an oxide of Al and Ti 1.5 eV too high. So a change in the barrier for electrons between insulators was no better than predicting none.", "caveats": ["By our own rule, a cell is partly crystallised if its cations' strongest Bragg peak is over half a perfect crystal's. Glassy ones have 0.15 to 0.4 of it, and some lie between.", "The hybrid's gaps of these glasses can miss those of real films by about 2 eV either way. Silica's is 9.9 eV against a measured 8.9 (Afanas'ev and Stesmans, 2000), and MgO's barriers on GaN are 2.3 eV for holes and 0.1 for electrons, against a measured 1.2 and 2.8 (Supardan and colleagues, 2019)."], "quench_ps": 13.8, "partly_crystallised": false, "density_g_cm3": 3.68, "optical_permittivity_zz": 3.072, "gap_ev": {"r2scan": 2.669, "hse06": 3.601, "dielectric_dependent_pbe0": 4.968, "dielectric_dependent_pbe0_with_vibrations": 4.791}, "cations": {"Mg": {"anions_around": 4.241, "median_bond_angstrom": 2.007}, "Sr": {"anions_around": 5.448, "median_bond_angstrom": 2.519}}, "largest_force_left_ev_angstrom": 0.031, "structure_from_learned_potential": {"lattice_angstrom": [[12.35, 0.0, 0.0], [0.0, 12.35, 0.0], [0.0, 0.0, 12.35]], "sites_fractional": [["O", 0.8108, 0.8154, 0.203], ["Sr", 0.4025, 0.5534, 0.4553], ["O", 0.1204, 0.227, 0.6083], ["Mg", 0.8327, 0.0838, 0.4525], ["Mg", 0.7648, 0.2782, 0.6224], ["O", 0.7814, 0.1654, 0.7318], ["Sr", 0.3778, 0.3537, 0.9806], ["Mg", 0.9089, 0.6624, 0.9755], ["Mg", 0.9813, 0.1716, 0.0946], ["O", 0.9589, 0.8321, 0.6968], ["O", 0.3127, 0.7252, 0.1541], ["Sr", 0.6212, 0.0676, 0.7122], ["O", 0.4698, 0.95, 0.8929], ["O", 0.5548, 0.1225, 0.033], ["Mg", 0.16, 0.7308, 0.1236], ["O", 0.6863, 0.8742, 0.0118], ["O", 0.4489, 0.6941, 0.3177], ["Mg", 0.6321, 0.2614, 0.0463], ["O", 0.5304, 0.3846, 0.0977], ["O", 0.436, 0.217, 0.2966], ["O", 0.2059, 0.0755, 0.2881], ["Sr", 0.8499, 0.0149, 0.8634], ["O", 0.1111, 0.7444, 0.2789], ["Mg", 0.4519, 0.787, 0.4433], ["O", 0.1039, 0.4367, 0.4898], ["O", 0.4928, 0.4485, 0.8395], ["Mg", 0.4418, 0.0311, 0.5359], ["Mg", 0.1313, 0.4353, 0.3295], ["O", 0.9291, 0.6363, 0.8219], ["Mg", 0.8592, 0.9258, 0.6162], ["Sr", 0.8671, 0.3846, 0.1607], ["Mg", 0.8256, 0.7756, 0.7971], ["Sr", 0.0896, 0.4226, 0.6875], ["Sr", 0.8108, 0.5149, 0.7323], ["O", 0.4796, 0.4221, 0.3384], ["Mg", 0.5582, 0.3255, 0.2414], ["O", 0.5442, 0.6838, 0.0869], ["O", 0.2568, 0.5325, 0.3186], ["O", 0.8935, 0.8275, 0.942], ["Sr", 0.2989, 0.7733, 0.6557], ["Sr", 0.0817, 0.8055, 0.8852], ["O", 0.9816, 0.4828, 0.2899], ["Sr", 0.5056, 0.2865, 0.5004], ["O", 0.3475, 0.1583, 0.5238], ["Mg", 0.218, 0.3207, 0.5132], ["O", 0.7693, 0.8999, 0.4822], ["Mg", 0.8272, 0.9066, 0.0702], ["Mg", 0.9956, 0.6781, 0.6834], ["Sr", 0.1358, 0.4633, 0.0285], ["O", 0.2917, 0.7319, 0.4674], ["O", 0.3126, 0.5454, 0.9877], ["O", 0.419, 0.6895, 0.7829], ["Mg", 0.6958, 0.7389, 0.0977], ["Mg", 0.1845, 0.2117, 0.1984], ["O", 0.9023, 0.6018, 0.5716], ["O", 0.2101, 0.2875, 0.3548], ["O", 0.209, 0.3656, 0.8426], ["O", 0.1574, 0.8674, 0.0491], ["O", 0.0465, 0.6425, 0.0525], ["Mg", 0.953, 0.1905, 0.6516], ["Sr", 0.1171, 0.6364, 0.4714], ["O", 0.7173, 0.0463, 0.3264], ["Sr", 0.9122, 0.4265, 0.4682], ["O", 0.2572, 0.3439, 0.143], ["O", 0.9421, 0.05, 0.5673], ["O", 0.8642, 0.0632, 0.0757], ["Sr", 0.2875, 0.0013, 0.0655], ["Sr", 0.5634, 0.8214, 0.7647], ["O", 0.1467, 0.6301, 0.6751], ["Mg", 0.274, 0.7031, 0.3079], ["Mg", 0.4604, 0.7821, 0.1912], ["Mg", 0.3456, 0.9748, 0.7979], ["O", 0.5345, 0.6983, 0.5488], ["O", 0.9867, 0.3135, 0.0147], ["O", 0.7007, 0.6732, 0.7417], ["Sr", 0.1018, 0.0111, 0.6673], ["O", 0.6534, 0.3872, 0.6513], ["O", 0.9078, 0.3512, 0.6869], ["Mg", 0.5942, 0.3345, 0.7976], ["Sr", 0.5444, 0.5622, 0.6898], ["Mg", 0.8137, 0.9147, 0.3238], ["Sr", 0.135, 0.196, 0.9068], ["O", 0.4298, 0.9466, 0.6659], ["O", 0.7911, 0.6081, 0.0664], ["Sr", 0.0768, 0.9484, 0.2228], ["Sr", 0.6199, 0.5204, 0.9857], ["O", 0.5068, 0.206, 0.7877], ["O", 0.5897, 0.1082, 0.533], ["O", 0.3443, 0.3976, 0.5886], ["O", 0.7464, 0.9064, 0.7307], ["O", 0.4595, 0.9259, 0.1364], ["O", 0.3108, 0.1134, 0.8796], ["O", 0.6975, 0.3441, 0.9242], ["Mg", 0.3405, 0.3534, 0.2829], ["Mg", 0.5599, 0.957, 0.0208], ["Mg", 0.4664, 0.1143, 0.9055], ["Sr", 0.7279, 0.7184, 0.5448], ["O", 0.9303, 0.019, 0.3323], ["Sr", 0.3099, 0.5263, 0.7923], ["O", 0.4903, 0.9377, 0.4146], ["O", 0.2131, 0.8985, 0.7774], ["O", 0.6985, 0.2553, 0.1933], ["O", 0.9996, 0.118, 0.7968], ["O", 0.851, 0.2384, 0.494], ["Mg", 0.6354, 0.9839, 0.4478], ["Mg", 0.3118, 0.1488, 0.3724], ["O", 0.9473, 0.2279, 0.2374], ["Sr", 0.0415, 0.1653, 0.4039], ["Mg", 0.8117, 0.1339, 0.2259], ["Sr", 0.8665, 0.2782, 0.8673], ["Sr", 0.4138, 0.5505, 0.1747], ["Sr", 0.9399, 0.6609, 0.2206], ["Sr", 0.3268, 0.2389, 0.7121], ["Sr", 0.5412, 0.0674, 0.238], ["Sr", 0.3835, 0.7325, 0.9706], ["O", 0.1275, 0.1206, 0.084]]}, "structure_after_r2scan": {"lattice_angstrom": [[12.122, -0.071, -0.215], [-0.071, 12.338, 0.036], [-0.215, 0.036, 12.597]], "sites_fractional": [["O", 0.8054, 0.8165, 0.2052], ["Sr", 0.4007, 0.5558, 0.4494], ["O", 0.1308, 0.2346, 0.6089], ["Mg", 0.8409, 0.0774, 0.463], ["Mg", 0.7738, 0.2665, 0.6258], ["O", 0.7922, 0.1483, 0.7304], ["Sr", 0.3765, 0.3481, 0.9849], ["Mg", 0.8991, 0.6555, 0.974], ["Mg", 0.9807, 0.1636, 0.0858], ["O", 0.9776, 0.833, 0.7031], ["O", 0.2959, 0.7292, 0.1455], ["Sr", 0.6237, 0.0539, 0.712], ["O", 0.5091, 0.9702, 0.8628], ["O", 0.5525, 0.1314, 0.0337], ["Mg", 0.1386, 0.7339, 0.1319], ["O", 0.678, 0.8692, 0.0149], ["O", 0.4423, 0.7076, 0.3097], ["Mg", 0.6378, 0.2658, 0.0518], ["O", 0.5335, 0.3866, 0.0995], ["O", 0.4363, 0.2238, 0.2905], ["O", 0.1924, 0.0829, 0.301], ["Sr", 0.8678, 0.0075, 0.86], ["O", 0.1014, 0.7417, 0.2846], ["Mg", 0.4389, 0.794, 0.4362], ["O", 0.1094, 0.4404, 0.4879], ["O", 0.4964, 0.4435, 0.8358], ["Mg", 0.4175, 0.0425, 0.5363], ["Mg", 0.1289, 0.4391, 0.3312], ["O", 0.9427, 0.6329, 0.823], ["Mg", 0.8722, 0.9287, 0.62], ["Sr", 0.8773, 0.3784, 0.1578], ["Mg", 0.8438, 0.7661, 0.7875], ["Sr", 0.0996, 0.4218, 0.6805], ["Sr", 0.8223, 0.5106, 0.7217], ["O", 0.485, 0.4288, 0.3348], ["Mg", 0.5627, 0.3284, 0.243], ["O", 0.535, 0.6866, 0.0831], ["O", 0.2574, 0.5334, 0.3081], ["O", 0.8806, 0.8174, 0.9353], ["Sr", 0.3224, 0.7689, 0.6561], ["Sr", 0.0789, 0.7897, 0.8981], ["O", 0.9725, 0.4823, 0.2966], ["Sr", 0.5118, 0.2935, 0.5053], ["O", 0.3443, 0.1832, 0.5141], ["Mg", 0.2316, 0.3237, 0.51], ["O", 0.7652, 0.9233, 0.486], ["Mg", 0.8279, 0.9005, 0.067], ["Mg", 0.0124, 0.6762, 0.687], ["Sr", 0.1364, 0.4639, 0.0217], ["O", 0.2866, 0.7318, 0.4645], ["O", 0.3172, 0.5395, 0.9842], ["O", 0.4442, 0.6879, 0.7915], ["Mg", 0.6882, 0.7377, 0.1058], ["Mg", 0.1622, 0.2157, 0.1998], ["O", 0.9167, 0.6014, 0.5762], ["O", 0.2112, 0.2973, 0.352], ["O", 0.2151, 0.3654, 0.838], ["O", 0.1024, 0.8696, 0.0668], ["O", 0.0374, 0.6325, 0.0565], ["Mg", 0.977, 0.1844, 0.6567], ["Sr", 0.111, 0.6405, 0.4725], ["O", 0.6908, 0.0415, 0.3092], ["Sr", 0.911, 0.425, 0.4694], ["O", 0.2514, 0.3425, 0.1372], ["O", 0.965, 0.0459, 0.5683], ["O", 0.8596, 0.0592, 0.0702], ["Sr", 0.2591, 0.9804, 0.0386], ["Sr", 0.6082, 0.7989, 0.8423], ["O", 0.1643, 0.6332, 0.6771], ["Mg", 0.2673, 0.7022, 0.3036], ["Mg", 0.4473, 0.7872, 0.1784], ["Mg", 0.3555, 0.9724, 0.8065], ["O", 0.5182, 0.7039, 0.5489], ["O", 0.9876, 0.3069, 0.0076], ["O", 0.71, 0.6644, 0.7442], ["Sr", 0.1263, 0.9937, 0.6766], ["O", 0.6653, 0.3816, 0.6555], ["O", 0.9174, 0.3414, 0.6888], ["Mg", 0.5983, 0.3327, 0.7958], ["Sr", 0.5455, 0.5587, 0.6873], ["Mg", 0.7946, 0.9204, 0.3201], ["Sr", 0.1417, 0.2017, 0.9103], ["O", 0.338, 0.9751, 0.6534], ["O", 0.7818, 0.6107, 0.0663], ["Sr", 0.0663, 0.9509, 0.236], ["Sr", 0.6135, 0.5183, 0.9832], ["O", 0.5145, 0.2031, 0.7743], ["O", 0.5756, 0.1096, 0.5414], ["O", 0.3562, 0.4094, 0.5905], ["O", 0.7543, 0.8903, 0.7232], ["O", 0.4445, 0.9254, 0.1087], ["O", 0.3165, 0.1117, 0.8792], ["O", 0.7, 0.3416, 0.9271], ["Mg", 0.3382, 0.3593, 0.2753], ["Mg", 0.5611, 0.9691, 0.0152], ["Mg", 0.4766, 0.1249, 0.8975], ["Sr", 0.7062, 0.7483, 0.5664], ["O", 0.9116, 0.0311, 0.3305], ["Sr", 0.3189, 0.5235, 0.7914], ["O", 0.4703, 0.9477, 0.4203], ["O", 0.2528, 0.8651, 0.8541], ["O", 0.7115, 0.2636, 0.196], ["O", 0.0211, 0.1045, 0.7954], ["O", 0.8486, 0.2334, 0.4937], ["Mg", 0.6202, 0.0024, 0.4422], ["Mg", 0.3105, 0.1623, 0.3659], ["O", 0.9774, 0.2254, 0.2279], ["Sr", 0.049, 0.1675, 0.4103], ["Mg", 0.8119, 0.1312, 0.2307], ["Sr", 0.8642, 0.274, 0.8638], ["Sr", 0.4122, 0.5541, 0.1716], ["Sr", 0.9279, 0.6562, 0.2208], ["Sr", 0.3259, 0.2344, 0.7082], ["Sr", 0.5141, 0.0663, 0.2249], ["Sr", 0.3676, 0.7281, 0.9624], ["O", 0.1305, 0.1173, 0.0802]]}, "run_times": ["r²SCAN and HSE06 on the channel's crystal in our DFT code (4 atoms): 11 s on 16 vCPUs (Intel Xeon).", "melt, quench and vibrations of the glass with PET-MAD, 6 runs (116 atoms): 2,060 to 2,735 s each on 4 vCPUs (AMD EPYC).", "r²SCAN relaxation of the glass in our DFT code, 6 runs (116 atoms): 131 to 851 s each on 16 vCPUs (AMD EPYC).", "levels of the glass in our DFT code, once with HSE06 and twice with dielectric-dependent PBE0, 6 runs (116 atoms): 345 to 571 s each on 16 vCPUs (AMD EPYC, Intel Xeon).", "melt and quench of the insulator on the channel with PET-MAD, 10 runs (297 atoms): 733 to 1,614 s each on 16 vCPUs (AMD EPYC, Intel Xeon).", "r²SCAN relaxation of the stack in our DFT code, 10 runs (387 atoms): 489 to 1,126 s each on 16 vCPUs (AMD EPYC, Intel Xeon)."]}